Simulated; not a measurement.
{"formula": "Cs3AcNp2Te6", "space_group": "C2/m", "property": "band gap", "method": {"name": "HSE06, without phonons or spin–orbit coupling", "program": "dft", "known_error": "We have no test on such magnets, and in our tests on four magnetic dioxides of actinides HSE06 missed the measured gap by 0.3 eV on average."}, "notes": ["The least direct gap is taken within one spin.", "Spin–orbit coupling, which is left out, splits the 5f bands of neptunium, and may change this gap markedly.", "HSE06 with spin–orbit coupling isn't set up here for magnets.", "Coordinates of k are in the reciprocal axes of the conventional cell.", "The remaining notes are on the crystal's structure and ground state.", "A partly filled 5f shell has several states in r²SCAN, and a calculation can end in one that is up to 0.1 eV per atom above the lowest, with another gap and another ranking of the magnetic orders.", "The ground state's moments on neptunium are the spins alone, without the orbital moments that spin–orbit coupling brings. The real moments on neptunium, and their order, may be quite different, or they may vanish.", "Spin–orbit coupling, which is left out, splits the 5f bands of neptunium, and may change the band gap markedly.", "r²SCAN+rVV10 can choose the wrong magnetic order, or give one to a crystal that really has none."], "caution": "The crystal's structure or ground state is in some doubt; see the notes after the results.", "structure": {"cell": {"a": 8.148, "b": 14.143, "c": 9.285, "beta": 107.18}, "sites": [["Cs", "2a", 0, 0, 0], ["Cs", "4g", 0, 0.3374, 0], ["Ac", "2d", 0, 0.5, 0.5], ["Np", "4h", 0, 0.1673, 0.5], ["Te", "4i", 0.2193, 0, 0.6968], ["Te", "8j", 0.2394, 0.3274, 0.6992]], "relaxed_in": "r²SCAN+rVV10", "starting_structure": "a calculated one from the Alexandria database"}, "values": {"band_gap_eV": 1.59, "gap_type": "indirect", "valence_top_at": "Γ", "conduction_bottom_at": "zone-boundary point k = (0, 1, 0)", "least_direct_gap_eV": 2.05, "least_direct_gap_at": "zone-boundary point k = (0.5, 0.5, −0.5)", "band_gap_with_spin_orbit_eV": null}, "ground_state": {"method": "r²SCAN+rVV10", "program": "dft", "energy_above_hull_meV_per_atom": 6, "band_gap_eV": 0.99, "magnetic_order": "ferromagnetic", "kind_of_order_is_decided_in_this_method": false}, "notes_on_the_results": {"notes": ["Both edges belong to the majority spin.", "The remaining notes are on the crystal's structure and ground state.", "The magnetic order is undecided, since the states that were compared may fill their orbitals differently."]}, "run_times": {"this_property": ["HSE06 single point with band energies, with its SCF unconverged, 2 runs (12 atoms, 12 k-points, bands at 3 k-points, spin-polarised): 70 s to 2.0 min each on 32 vCPUs (Intel Xeon).", "PBEsol+U single point, 3 runs (12 atoms, 5 k-points, spin-polarised): 21 s to 1.7 min each on 4 vCPUs (Intel Xeon), summing to 3.3 min.", "PBEsol+U search for the lowest filling of the orbitals (12 atoms, 5 k-points, spin-polarised, light settings): 66 s on 4 vCPUs (Intel Xeon).", "HSE06 single point with band energies (12 atoms, 12 k-points, bands at 3 k-points, spin-polarised): 8.1 min on 32 vCPUs (Intel Xeon).", "Together these used 6.3 vCPU-hours."]}}